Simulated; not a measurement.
{"material": "amorphous SiO₂/largely crystalline HfO₂ with an oxide layer of 75% Sc and 25% Ge", "family": "dipole layers between amorphous silica and largely crystalline hafnia", "design": {"dopant": "Ge", "codopant": "Sc", "share": 75}, "added_cations_1e14_per_cm2": {"Ge": 1.81, "Sc": 5.44}, "method": "Learned potentials made this structure. NEP89 quenched the two films, and PET-MAD relaxed them, and then, with every mass set to 25 u, melted the middle of the stack at 5000 K, held it at 3200 K for 4.5 ps, cooled it to 1400 K in 9 ps and then to 100 K, and relaxed it. r²SCAN at 500 eV (PAW, Γ point, dipole correction) then relaxed it for up to 12 steps, towards 0.12 eV/Å. Atoms tagged 0 stayed where the potentials put them, and those tagged 2 moved as one body. The undoped stacks' and crystalline oxides' values were calculated beforehand in the DFT code, with the same PAW files. A threshold shift is the vacuum step of a blank, which is the same stack with a layer of HfO₂, less this stack's.", "check_against_measurements": "This method missed its check: for six elements, differences between mean shifts were 0.32 V off, where 0.25 was allowed and predicting no change gives 0.44. That supports a large change's direction, and not its size. The other quantities are unchecked. No measured shift was compared for Ge. Measured with Sc alone, in other stacks: −0.05 V for a whole film of its oxide, with fixed charge taken out (Adachi et al., ECS Transactions 11(4), 157, 2007).", "limits": "There is no silicon channel, gate metal or fixed charge, and the layer was put at the interface by hand. The potentials have no explicit long-range electrostatics. PET-MAD's energies favour large dipoles more than r²SCAN's do, so it probably exaggerates differences between layers. The slab's free faces can set its gap. The melt's height is fixed by an assumed volume for each oxide, which the added thickness mostly repeats.", "note": "This is one small glass. Its step scatters from glass to glass by 0.6 to 1.2 V, depending on the layer, so only the mean of many is a prediction. A state's shares are as the DFT code divides it among the atoms, and another division would give other shares.", "zero_of_the_shifts": "The blank only adds HfO₂ to HfO₂, which should shift nothing, yet its vacuum step lies 0.26 ± 0.05 V from that of the stack with no layer, for an unknown cause. So the zero of these shifts is unsure by about that much, and those from the blank were mostly more negative than the measured ones. This layer's mean shift is negative from the blank and positive from the stack with no layer, so the calculation doesn't show which way it moves a threshold.", "threshold_shift_of_all_cells_V": {"mean": -0.05, "standard_error": 0.074, "cells": 128, "mean_from_the_stack_with_no_layer": 0.215}, "r2SCAN": {"vacuum_step_hafnia_less_silica_eV": -1.648, "slab_gap_eV": 4.097, "highest_filled_state_shares": {"O": 0.95, "Si": 0.03, "Hf": 0.01, "Sc": 0.01, "Ge": 0.0}, "lowest_empty_state_shares": {"O": 0.4, "Si": 0.0, "Hf": 0.59, "Sc": 0.01, "Ge": 0.0}, "threshold_shift_V": 0.68, "largest_force_left_eV_per_angstrom": 0.547, "dopants": {"Ge": {"effective_coordination_number": 3.96, "oxygen_bond_angstrom": 1.751, "share_of_its_oxygens_on_Si": 0.29, "share_of_its_oxygens_on_Hf": 0.43}, "Sc": {"effective_coordination_number": 5.29, "oxygen_bond_angstrom": 2.099, "share_of_its_oxygens_on_Si": 0.28, "share_of_its_oxygens_on_Hf": 0.68}}, "Si_O_Si_bridges": 43, "oxygens_on_one_Si": 10, "O_O_bonds": 0}, "structure_from_the_learned_potentials": {"cell_angstrom": [10.5, 10.5, 29.0], "elements": "O O O Si O O Si O O Si Si Si O O Si Si O Si O Si O Si Si Si O O Si O Si O O O Si Si O O Si O O Si O O Si O O O O O O O O O O Si O Si Si O O Si O O O O O O O O Si O O O O Hf Hf O O O O O O O O Hf Hf O O Hf O O O Hf O O O O Hf Hf O O O O Hf O Hf O O O Hf O Hf Hf O O O O O Hf Hf Hf O O O Hf Hf O O Hf O Hf O O O Hf O Hf O O O O Hf O Hf O O Sc O Sc O O O Sc Ge O Sc O Ge Sc O O O O O O Sc", "tags": "011011110011110001000010000011011101011110111101000011001110011110001010212112212221211212111111112222111222212212111221122122111222221121122211111111111111111111111", "positions_angstrom": [[9.99, 1.163, 5.474], [9.008, 0.376, 13.964], [1.137, 7.702, 14.62], [6.334, 0.602, 7.263], [10.447, 7.839, 9.347], [8.057, 5.185, 13.017], [8.543, 4.059, 11.947], [0.535, 9.125, 11.552], [8.33, 4.993, 7.966], [7.31, 4.896, 9.23], [0.029, 1.491, 9.259], [3.693, 7.57, 9.414], [8.711, 9.281, 10.123], [0.809, 2.594, 10.124], [10.016, 8.405, 7.854], [2.273, 7.023, 7.084], [2.165, 5.665, 6.186], [8.068, 6.816, 12.9], [5.89, 4.426, 8.55], [10.462, 2.546, 6.263], [2.137, 4.033, 8.255], [7.879, 7.685, 6.04], [1.093, 6.117, 14.824], [8.198, 4.75, 6.349], [9.816, 9.944, 7.353], [5.176, 10.099, 6.712], [4.969, 8.501, 6.933], [7.59, 0.715, 6.245], [7.902, 1.158, 13.05], [7.051, 6.364, 9.87], [8.616, 7.689, 7.478], [1.044, 2.889, 13.096], [1.047, 4.318, 12.301], [9.812, 8.317, 10.746], [2.608, 6.528, 8.609], [7.786, 3.996, 10.5], [9.007, 10.452, 6.028], [1.422, 5.426, 13.404], [3.407, 2.572, 10.111], [7.904, 0.141, 9.981], [4.933, 0.666, 10.956], [3.49, 7.952, 6.489], [6.088, 7.256, 10.82], [9.172, 7.246, 11.743], [9.003, 1.319, 9.736], [7.544, 0.445, 11.583], [8.546, 9.016, 5.277], [10.07, 4.448, 11.678], [6.987, 0.029, 8.628], [0.841, 7.789, 7.133], [8.214, 6.169, 5.506], [1.482, 3.083, 5.902], [6.211, 8.826, 10.672], [3.664, 1.53, 11.346], [6.249, 7.796, 6.196], [5.566, 3.624, 7.151], [2.123, 3.5, 9.795], [6.534, 7.089, 12.404], [0.885, 0.097, 9.375], [2.477, 4.132, 6.67], [10.492, 2.224, 7.845], [8.356, 2.67, 12.745], [6.419, 0.987, 13.707], [2.767, 8.784, 10.004], [4.515, 6.806, 10.589], [5.664, 2.043, 7.464], [4.088, 3.887, 6.523], [4.992, 8.235, 8.522], [1.704, 9.859, 10.582], [6.736, 4.058, 6.102], [2.042, 4.561, 11.035], [9.41, 3.754, 5.919], [3.488, 0.484, 21.71], [8.779, 0.607, 19.579], [2.075, 5.741, 22.194], [7.441, 3.907, 18.108], [2.404, 9.22, 20.108], [8.696, 2.243, 23.674], [8.698, 9.238, 23.675], [2.341, 5.717, 19.981], [0.96, 0.492, 21.909], [6.211, 3.993, 21.91], [0.638, 9.242, 23.721], [6.164, 2.264, 17.528], [9.992, 0.491, 23.301], [9.812, 0.674, 17.769], [10.032, 9.293, 19.552], [2.076, 9.241, 22.195], [2.184, 7.528, 18.117], [8.697, 5.743, 23.677], [2.307, 2.289, 20.082], [6.412, 5.784, 18.185], [7.606, 2.274, 20.138], [2.935, 2.808, 15.327], [7.564, 5.719, 19.992], [4.705, 2.235, 19.05], [1.008, 5.826, 18.384], [4.459, 1.096, 14.381], [8.739, 7.486, 21.717], [3.446, 9.239, 23.668], [8.74, 0.487, 21.718], [0.637, 2.242, 23.722], [8.875, 4.118, 16.287], [4.703, 9.603, 19.12], [8.848, 3.938, 19.667], [6.212, 0.494, 21.909], [3.486, 3.988, 21.711], [0.958, 3.991, 21.906], [4.739, 7.491, 23.296], [10.18, 5.59, 15.469], [7.328, 9.242, 22.202], [2.074, 2.242, 22.194], [10.164, 5.763, 19.89], [5.885, 2.242, 23.723], [7.633, 5.699, 16.356], [4.855, 5.478, 19.507], [7.404, 9.221, 16.384], [4.739, 0.49, 23.295], [9.992, 3.991, 23.3], [3.31, 0.5, 19.548], [7.195, 0.617, 18.14], [0.961, 7.491, 21.908], [6.213, 7.493, 21.911], [3.641, 3.896, 19.633], [4.739, 3.991, 23.295], [5.886, 5.741, 23.723], [5.168, 7.452, 17.989], [3.636, 7.593, 19.442], [7.674, 7.448, 18.172], [7.326, 2.242, 22.201], [3.444, 2.24, 23.665], [3.446, 5.743, 23.666], [0.639, 5.74, 23.721], [9.992, 7.49, 23.3], [1.648, 0.503, 14.549], [9.052, 7.502, 19.646], [3.488, 7.487, 21.71], [3.848, 2.197, 12.814], [4.896, 4.239, 16.978], [8.737, 3.99, 21.718], [7.327, 5.742, 22.203], [5.886, 9.244, 23.722], [6.455, 9.118, 18.192], [1.968, 0.486, 18.051], [10.078, 9.343, 16.036], [8.696, 7.537, 16.162], [7.517, 9.241, 19.995], [0.666, 9.299, 17.882], [0.186, 2.654, 15.919], [10.072, 4.183, 17.92], [4.341, 9.855, 13.667], [0.344, 9.46, 14.208], [3.237, 4.176, 16.402], [7.815, 2.384, 16.088], [0.738, 2.15, 18.078], [5.074, 1.268, 16.295], [1.32, 2.202, 14.666], [8.563, 0.352, 16.122], [8.49, 7.64, 14.191], [2.268, 5.588, 15.929], [10.078, 2.265, 19.71], [10.178, 7.297, 17.817], [2.377, 0.493, 11.477], [2.315, 3.96, 17.956], [5.69, 9.917, 12.194]]}, "structure_after_r2SCAN": {"cell_angstrom": [10.5, 10.5, 29.0], "elements": "O O O Si O O Si O O Si Si Si O O Si Si O Si O Si O Si Si Si O O Si O Si O O O Si Si O O Si O O Si O O Si O O O O O O O O O O Si O Si Si O O Si O O O O O O O O Si O O O O Hf Hf O O O O O O O O Hf Hf O O Hf O O O Hf O O O O Hf Hf O O O O Hf O Hf O O O Hf O Hf Hf O O O O O Hf Hf Hf O O O Hf Hf O O Hf O Hf O O O Hf O Hf O O O O Hf O Hf O O Sc O Sc O O O Sc Ge O Sc O Ge Sc O O O O O O Sc", "tags": "011011110011110001000010000011011101011110111101000011001110011110001010212112212221211212111111112222111222212212111221122122111222221121122211111111111111111111111", "positions_angstrom": [[9.99, 1.163, 5.474], [8.986, 0.547, 13.652], [1.218, 8.172, 14.213], [6.334, 0.602, 7.263], [10.409, 7.917, 9.356], [8.479, 5.183, 13.228], [8.641, 4.148, 11.903], [0.47, 9.163, 11.542], [8.33, 4.993, 7.966], [7.31, 4.896, 9.23], [0.093, 1.506, 9.255], [3.69, 7.562, 9.413], [8.63, 9.342, 10.255], [0.876, 2.594, 10.126], [10.016, 8.405, 7.854], [2.273, 7.023, 7.084], [2.165, 5.665, 6.186], [8.084, 6.756, 12.805], [5.89, 4.426, 8.55], [10.462, 2.546, 6.263], [2.137, 4.033, 8.255], [7.879, 7.685, 6.04], [1.29, 6.604, 14.476], [8.198, 4.75, 6.349], [9.816, 9.944, 7.353], [5.176, 10.099, 6.712], [4.969, 8.501, 6.933], [7.59, 0.715, 6.245], [7.788, 1.303, 12.87], [6.995, 6.397, 9.745], [8.616, 7.689, 7.478], [1.13, 3.214, 12.911], [1.028, 4.6, 12.085], [9.748, 8.334, 10.755], [2.608, 6.528, 8.609], [7.728, 4.091, 10.558], [9.007, 10.452, 6.028], [1.146, 5.848, 13.068], [3.438, 2.569, 10.074], [7.919, 0.225, 9.944], [4.75, 0.442, 10.813], [3.49, 7.952, 6.489], [6.056, 7.052, 10.881], [9.112, 7.141, 11.589], [9.07, 1.342, 9.743], [7.337, 0.658, 11.419], [8.546, 9.016, 5.277], [10.084, 4.548, 11.376], [6.987, 0.029, 8.628], [0.841, 7.789, 7.133], [8.214, 6.169, 5.506], [1.482, 3.083, 5.902], [6.259, 8.598, 11.099], [3.631, 1.479, 11.272], [6.249, 7.796, 6.196], [5.566, 3.624, 7.151], [2.171, 3.515, 9.771], [6.565, 6.409, 12.307], [0.919, 0.095, 9.34], [2.477, 4.132, 6.67], [10.492, 2.224, 7.845], [8.374, 2.785, 12.666], [6.377, 1.133, 13.644], [2.745, 8.75, 10.041], [4.475, 6.728, 10.558], [5.664, 2.043, 7.464], [4.088, 3.887, 6.523], [4.992, 8.235, 8.522], [1.682, 9.845, 10.573], [6.736, 4.058, 6.102], [2.103, 4.705, 10.879], [9.41, 3.754, 5.919], [2.988, 0.992, 21.156], [8.502, 1.04, 19.109], [1.576, 6.249, 21.64], [7.158, 4.467, 17.626], [1.927, 9.745, 19.483], [8.197, 2.751, 23.12], [8.198, 9.746, 23.121], [1.872, 6.177, 19.448], [0.461, 1.0, 21.355], [5.712, 4.501, 21.356], [0.139, 9.75, 23.167], [6.033, 2.718, 17.439], [9.492, 0.999, 22.748], [9.676, 1.099, 17.407], [9.636, 9.777, 19.205], [1.577, 9.749, 21.641], [1.876, 7.948, 17.512], [8.198, 6.251, 23.123], [1.849, 2.823, 19.474], [6.058, 6.284, 17.653], [7.071, 2.758, 19.491], [2.948, 3.149, 15.109], [7.096, 6.257, 19.48], [4.341, 2.783, 18.672], [0.557, 6.319, 17.77], [4.272, 1.187, 14.389], [8.24, 7.994, 21.163], [2.947, 9.747, 23.114], [8.24, 0.995, 21.164], [0.138, 2.75, 23.168], [8.731, 4.552, 15.703], [4.339, 10.05, 18.671], [8.507, 4.455, 19.137], [5.713, 1.002, 21.355], [2.987, 4.496, 21.157], [0.459, 4.499, 21.352], [4.24, 7.999, 22.742], [10.67, 6.066, 15.576], [6.828, 9.75, 21.648], [1.575, 2.75, 21.64], [9.685, 6.229, 19.32], [5.386, 2.75, 23.169], [7.638, 6.163, 15.881], [4.425, 6.066, 18.96], [7.211, 9.73, 15.869], [4.24, 0.998, 22.741], [9.492, 4.499, 22.746], [3.023, 1.024, 19.003], [7.095, 1.02, 17.65], [0.462, 7.999, 21.354], [5.713, 8.001, 21.357], [3.211, 4.476, 19.118], [4.24, 4.499, 22.741], [5.387, 6.249, 23.169], [4.815, 7.964, 17.413], [3.281, 8.08, 18.857], [7.284, 7.967, 17.61], [6.827, 2.75, 21.647], [2.945, 2.748, 23.111], [2.947, 6.251, 23.112], [0.14, 6.248, 23.167], [9.492, 7.998, 22.746], [1.814, 0.866, 14.384], [8.597, 8.008, 19.14], [2.989, 7.995, 21.156], [3.922, 2.185, 12.694], [4.824, 4.691, 16.583], [8.237, 4.498, 21.164], [6.827, 6.25, 21.649], [5.387, 9.752, 23.168], [6.065, 9.654, 17.598], [1.763, 1.015, 17.487], [9.982, 9.769, 15.671], [8.475, 8.136, 15.807], [7.061, 9.693, 19.466], [0.468, 9.789, 17.613], [0.081, 2.98, 15.55], [9.805, 4.538, 17.459], [4.326, 9.916, 13.756], [0.388, 9.894, 13.92], [3.211, 4.692, 15.922], [7.716, 2.843, 15.766], [0.467, 2.647, 17.726], [4.985, 1.446, 16.278], [1.37, 2.546, 14.478], [8.437, 0.817, 15.744], [8.323, 7.901, 13.854], [2.759, 6.111, 15.052], [9.641, 2.754, 19.318], [9.836, 7.899, 17.455], [2.289, 0.505, 11.495], [2.098, 4.626, 17.34], [5.622, 10.0, 12.25]]}, "run_times": ["melt and quench of 2 cells with the learned potential PET-MAD, 64 runs (165 atoms): 1,991 to 5,880 s each on 4 vCPUs (AMD EPYC, Intel Xeon).", "r²SCAN relaxation, 128 runs (165 atoms): 129 to 1,307 s each on 16 vCPUs (AMD EPYC, Intel Xeon).", "HSE06 single point, 4 runs (165 atoms): 437 to 1,139 s each on 16 vCPUs (AMD EPYC, Intel Xeon)."]}